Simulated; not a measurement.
{"series": "Core levels after adsorption of the compounds MF4 on bare Cu(111)", "what_changes": "the central atom M", "about": "These values are gathered from the members' own records, and the series may have further members that aren't given here. A pair of members is compared in the methods that have both. The methods disagree on it if two put it in opposite orders, each by more than any stated margin, and it's otherwise too close to tell if one is within that margin. Signs are counted likewise. A percentage is null where the mean size is within the margin. Agreement between methods doesn't show that they're right.", "quantities": [{"quantity": "shift of the named atom's line from the free molecule's, in eV", "methods_and_checks": ["Plane-wave PAW DFT in VASP 6.6.1, as the difference of total energies with and without a core hole, corrected on a surface for the hole's periodic images. Each functional takes the same structure, which r²SCAN+rVV10 in our DFT code relaxed, mostly from a learned potential's proposal. Each element's binding energies are tied to one measured line, so the functionals' agreement on their size shows little, and it's their changes between members that test them. The runs have a frozen core, and on our test molecules r²SCAN's 2p shifts of Al, Si, P and S were on average 6 to 7% larger than all-electron PySCF's, by up to 0.6 eV, and some metals' were off by as large a share or more. A small shift whose initial- and final-state parts nearly cancel can be off by a larger one. A member with unlike atoms of an element gives the sort that its note names. Unless the quantity names an element, that atom can be of another element from one member to the next, as the one that binds comes first. Outside metals each face has its own zero, its vacuum level, so a change of binding energy between faces includes that of their potentials, and spectra wouldn't show it as it stands. Members can differ in their site and coverage, and their own records have the known errors."], "members": [{"member": "SF4", "note": "2p3/2 of S in SF4, bonded to 4 F, and to Cu of the surface; counted from free SF4's S bonded to 4 F; its sort is unchecked against measurements", "r²SCAN": -4.68, "RPBE": -4.71, "PBEsol": -4.45}, {"member": "GeF4", "note": "3d5/2 of Ge in GeF4, bonded to 4 F, and to Cu of the surface; counted from free GeF4's Ge bonded to 4 F; its sort is unchecked against measurements", "r²SCAN": -6.17, "RPBE": -6.11, "PBEsol": -5.99}, {"member": "SnF4", "note": "3d5/2 of Sn in SnF4, bonded to 4 F; counted from free SnF4's Sn bonded to 4 F; its own record has a doubt; its sort is unchecked against measurements", "r²SCAN": -4.53, "RPBE": -4.61, "PBEsol": -4.49}, {"member": "HfF4", "note": "4f7/2 of Hf in HfF4, bonded to 4 F, and to 2 Cu of the surface; counted from free HfF4's Hf bonded to 4 F; its sort is unchecked against measurements", "r²SCAN": -3.83, "RPBE": -3.8, "PBEsol": -3.66}], "agreement": {"margin": 0.1, "all methods": {"on_each_member's_sign": {"agree": 4, "disagree": 0}, "on_each_pair's_order": {"agree": 5, "disagree": 0, "too_close_to_tell": 1}}, "RPBE against r²SCAN": {"on_each_member's_sign": {"agree": 4, "disagree": 0}, "on_each_pair's_order": {"agree": 5, "disagree": 0, "too_close_to_tell": 1}, "mean_difference": -0.005, "mean_absolute_difference_as_percent_of_the_mean_size": 1.0, "mean_absolute_difference_in_changes_between_members_as_percent_of_their_mean_size": 6.7}, "PBEsol against r²SCAN": {"on_each_member's_sign": {"agree": 4, "disagree": 0}, "on_each_pair's_order": {"agree": 5, "disagree": 0, "too_close_to_tell": 1}, "mean_difference": 0.155, "mean_absolute_difference_as_percent_of_the_mean_size": 3.2, "mean_absolute_difference_in_changes_between_members_as_percent_of_their_mean_size": 8.1}}}, {"quantity": "F 1s binding energy from the Fermi level, in eV", "methods_and_checks": ["Plane-wave PAW DFT in VASP 6.6.1, as the difference of total energies with and without a core hole, corrected on a surface for the hole's periodic images. Each functional takes the same structure, which r²SCAN+rVV10 in our DFT code relaxed, mostly from a learned potential's proposal. Each element's binding energies are tied to one measured line, so the functionals' agreement on their size shows little, and it's their changes between members that test them. The runs have a frozen core, and on our test molecules r²SCAN's 2p shifts of Al, Si, P and S were on average 6 to 7% larger than all-electron PySCF's, by up to 0.6 eV, and some metals' were off by as large a share or more. A small shift whose initial- and final-state parts nearly cancel can be off by a larger one. A member with unlike atoms of an element gives the sort that its note names. Unless the quantity names an element, that atom can be of another element from one member to the next, as the one that binds comes first. Outside metals each face has its own zero, its vacuum level, so a change of binding energy between faces includes that of their potentials, and spectra wouldn't show it as it stands. Members can differ in their site and coverage, and their own records have the known errors."], "members": [{"member": "SF4", "note": "1s of F in SF4, bonded to S; the mean of 2 at 685.01 and 2 at 686.51 in r²SCAN; its sort is unchecked against measurements", "r²SCAN": 685.76, "RPBE": 685.64, "PBEsol": 685.69}, {"member": "GeF4", "note": "1s of F in GeF4, bonded to Ge, and to Cu of the surface; the mean of 2 at 682.97 and 1 at 683.87 in r²SCAN; its sort is unchecked against measurements", "r²SCAN": 683.27, "RPBE": 683.24, "PBEsol": 683.29}, {"member": "SnF4", "note": "1s of F in SnF4, bonded to Sn, and to 2 Cu of the surface; its own record has a doubt; its sort is unchecked against measurements", "r²SCAN": 683.64, "RPBE": 683.57, "PBEsol": 683.64}, {"member": "HfF4", "note": "1s of F in HfF4, bonded to Hf, and to Cu of the surface; its sort is unchecked against measurements", "r²SCAN": 684.13, "RPBE": 684.11, "PBEsol": 684.15}], "agreement": {"margin": 0.1, "all methods": {"on_each_member's_sign": {"agree": 4, "disagree": 0}, "on_each_pair's_order": {"agree": 6, "disagree": 0}}, "RPBE against r²SCAN": {"on_each_member's_sign": {"agree": 4, "disagree": 0}, "on_each_pair's_order": {"agree": 6, "disagree": 0}, "mean_difference": -0.06, "mean_absolute_difference_as_percent_of_the_mean_size": 0.0, "mean_absolute_difference_in_changes_between_members_as_percent_of_their_mean_size": 4.3}, "PBEsol against r²SCAN": {"on_each_member's_sign": {"agree": 4, "disagree": 0}, "on_each_pair's_order": {"agree": 6, "disagree": 0}, "mean_difference": -0.0075, "mean_absolute_difference_as_percent_of_the_mean_size": 0.0, "mean_absolute_difference_in_changes_between_members_as_percent_of_their_mean_size": 3.6}}}, {"quantity": "shift from the substrate's own line, of a surface atom that the species has changed, in eV", "methods_and_checks": ["Plane-wave PAW DFT in VASP 6.6.1, as the difference of total energies with and without a core hole, corrected on a surface for the hole's periodic images. Each functional takes the same structure, which r²SCAN+rVV10 in our DFT code relaxed, mostly from a learned potential's proposal. Each element's binding energies are tied to one measured line, so the functionals' agreement on their size shows little, and it's their changes between members that test them. The runs have a frozen core, and on our test molecules r²SCAN's 2p shifts of Al, Si, P and S were on average 6 to 7% larger than all-electron PySCF's, by up to 0.6 eV, and some metals' were off by as large a share or more. A small shift whose initial- and final-state parts nearly cancel can be off by a larger one. A member with unlike atoms of an element gives the sort that its note names. Unless the quantity names an element, that atom can be of another element from one member to the next, as the one that binds comes first. Outside metals each face has its own zero, its vacuum level, so a change of binding energy between faces includes that of their potentials, and spectra wouldn't show it as it stands. Members can differ in their site and coverage, and their own records have the known errors."], "members": [{"member": "SF4", "note": "2p3/2 of surface Cu bonded to 9 Cu, and to S of the species; its sort is unchecked against measurements", "r²SCAN": 0.21, "RPBE": 0.2, "PBEsol": 0.2}, {"member": "GeF4", "note": "2p3/2 of surface Cu bonded to 9 Cu, and to F of the species; its sort is unchecked against measurements", "r²SCAN": -0.48, "RPBE": -0.49, "PBEsol": -0.48}, {"member": "SnF4", "note": "2p3/2 of surface Cu bonded to 9 Cu, and to F of the species; its own record has a doubt; its sort is unchecked against measurements", "r²SCAN": -0.4, "RPBE": -0.41, "PBEsol": -0.42}, {"member": "HfF4", "note": "2p3/2 of surface Cu bonded to 9 Cu, and to F of the species; its sort is unchecked against measurements", "r²SCAN": -0.42, "RPBE": -0.43, "PBEsol": -0.42}], "agreement": {"margin": 0.1, "all methods": {"on_each_member's_sign": {"agree": 4, "disagree": 0}, "on_each_pair's_order": {"agree": 3, "disagree": 0, "too_close_to_tell": 3}}, "RPBE against r²SCAN": {"on_each_member's_sign": {"agree": 4, "disagree": 0}, "on_each_pair's_order": {"agree": 3, "disagree": 0, "too_close_to_tell": 3}, "mean_difference": -0.01, "mean_absolute_difference_as_percent_of_the_mean_size": 2.6, "mean_absolute_difference_in_changes_between_members_as_percent_of_their_mean_size": 0.0}, "PBEsol against r²SCAN": {"on_each_member's_sign": {"agree": 4, "disagree": 0}, "on_each_pair's_order": {"agree": 3, "disagree": 0, "too_close_to_tell": 3}, "mean_difference": -0.0075, "mean_absolute_difference_as_percent_of_the_mean_size": 2.0, "mean_absolute_difference_in_changes_between_members_as_percent_of_their_mean_size": 3.3}}}]}